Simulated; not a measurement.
{"series": "on α-cristobalite SiO₂(101) with 4.9 single silanols per nm²: Si(OMe)₄ binds at O–H and loses OMe as MeOH, with or without a helper, whose own adsorption counts in energies from the gas", "what_changes": "the helping molecule", "about": "These values are gathered from the members' own records, and the series may have further members that aren't given here. A pair of members is compared in the methods that have both. The methods disagree on it if two put it in opposite orders, each by more than any stated margin, and it's otherwise too close to tell if one is within that margin. Signs are counted likewise. A percentage is null where the mean size is within the margin. Agreement between methods doesn't show that they're right.", "quantities": [{"quantity": "the barrier from the lowest earlier minimum on the surface to the saddle, in eV", "methods_and_checks": ["Plane-wave PAW DFT on slabs in VASP 6.6.1, with no zero-point terms. A learned potential proposed the structures, r²SCAN+rVV10 converged them, and any other method is a single point on those. This sort of step missed our check against measurements. Against 4 measured apparent activation energies, of silanes with silica's OH and of water with Al–CH₃, with zero-point terms added, r²SCAN+rVV10 was off by 0.27 eV on average (31% of their mean size), and too low in 2. On the same structures the error was 0.26 eV (30%) in HSE06-D3(BJ), 0.28 eV (33%) in rev-vdW-DF2, 0.48 eV (56%) in RPBE. Of 5 differences over 0.3 eV between those cases, r²SCAN+rVV10 had the right sign in 3, and was off by 0.45 eV (55%) on average. One reference was measured in supercritical CO₂, and one is our slope through two measured rates. No barrier of a metal precursor, or on a nitride, was checked. As a rough test of energies, one molecule's ligand exchanges in r²SCAN+rVV10 released this share of a whole cycle's measured heat, which includes the film's condensation: 72% for Al₂O₃. These checks, and any counts of repeated searches, are from calculations in our DFT code, another code. On our DFT code's structures for 81 cases, VASP's barriers and energies differed from that code's by a mean 0.016 eV in r²SCAN+rVV10 (1.4% of their mean size), by 0.009 eV or less in HSE06-D3(BJ) and RPBE (under 1%), and by 0.031 eV in rev-vdW-DF2 (3%). In the 38 quickest of 64 cases that were repeated whole, r²SCAN+rVV10's values differed by a median 0.013 eV (1%). But three of those searches ended with another path or site, and had values up to fourfold, or 1.5 eV, apart. RPBE has no dispersion term, so can put a state that dispersion binds, as it does a large adsorbed molecule, far too high. The methods' agreement is therefore also counted without it. A value “on a cluster” is a hybrid's on the slab, corrected to the named method on a cluster that is cut from it, and so isn't independent of that hybrid's."], "members": [{"member": "none", "note": "Its own record lists a doubt.", "r²SCAN+rVV10": 1.1, "HSE06-D3(BJ)": 1.22, "rev-vdW-DF2": 1.02, "RPBE": 1.58, "ωB97M-V on a cluster": 1.26}, {"member": "one H₂O from the gas, which passes the proton on", "note": "Only a part of the step has a saddle."}, {"member": "one MeNH₂ from the gas, which passes the proton on", "r²SCAN+rVV10": 0.38, "HSE06-D3(BJ)": 0.53, "rev-vdW-DF2": 0.38, "RPBE": 0.62, "ωB97M-V on a cluster": 0.47}, {"member": "one NH₃ from the gas, which passes the proton on", "note": "Its own record lists a doubt.", "r²SCAN+rVV10": 0.61, "HSE06-D3(BJ)": 0.76, "rev-vdW-DF2": 0.62, "RPBE": 0.87, "ωB97M-V on a cluster": 0.7}], "agreement": {"margin": 0.03, "all methods but RPBE and ωB97M-V on a cluster": {"on_each_member's_sign": {"agree": 3, "disagree": 0}, "on_each_pair's_order": {"agree": 3, "disagree": 0}}, "all methods": {"on_each_member's_sign": {"agree": 3, "disagree": 0}, "on_each_pair's_order": {"agree": 3, "disagree": 0}}, "HSE06-D3(BJ) against r²SCAN+rVV10": {"on_each_member's_sign": {"agree": 3, "disagree": 0}, "on_each_pair's_order": {"agree": 3, "disagree": 0}, "mean_difference": 0.14, "mean_absolute_difference_as_percent_of_the_mean_size": 20.1, "mean_absolute_difference_in_changes_between_members_as_percent_of_their_mean_size": 4.2}, "rev-vdW-DF2 against r²SCAN+rVV10": {"on_each_member's_sign": {"agree": 3, "disagree": 0}, "on_each_pair's_order": {"agree": 3, "disagree": 0}, "mean_difference": -0.0233, "mean_absolute_difference_as_percent_of_the_mean_size": 4.3, "mean_absolute_difference_in_changes_between_members_as_percent_of_their_mean_size": 12.5}, "RPBE against r²SCAN+rVV10": {"on_each_member's_sign": {"agree": 3, "disagree": 0}, "on_each_pair's_order": {"agree": 3, "disagree": 0}, "mean_difference": 0.327, "mean_absolute_difference_as_percent_of_the_mean_size": 46.9, "mean_absolute_difference_in_changes_between_members_as_percent_of_their_mean_size": 33.3}, "ωB97M-V on a cluster against r²SCAN+rVV10": {"on_each_member's_sign": {"agree": 3, "disagree": 0}, "on_each_pair's_order": {"agree": 3, "disagree": 0}, "mean_difference": 0.113, "mean_absolute_difference_as_percent_of_the_mean_size": 16.3, "mean_absolute_difference_in_changes_between_members_as_percent_of_their_mean_size": 9.7}}}, {"quantity": "the largest rise on the whole way from the reactants to the products, any desorption included, in eV", "methods_and_checks": ["Plane-wave PAW DFT on slabs in VASP 6.6.1, with no zero-point terms. A learned potential proposed the structures, r²SCAN+rVV10 converged them, and any other method is a single point on those. This sort of step missed our check against measurements. Against 4 measured apparent activation energies, of silanes with silica's OH and of water with Al–CH₃, with zero-point terms added, r²SCAN+rVV10 was off by 0.27 eV on average (31% of their mean size), and too low in 2. On the same structures the error was 0.26 eV (30%) in HSE06-D3(BJ), 0.28 eV (33%) in rev-vdW-DF2, 0.48 eV (56%) in RPBE. Of 5 differences over 0.3 eV between those cases, r²SCAN+rVV10 had the right sign in 3, and was off by 0.45 eV (55%) on average. One reference was measured in supercritical CO₂, and one is our slope through two measured rates. No barrier of a metal precursor, or on a nitride, was checked. As a rough test of energies, one molecule's ligand exchanges in r²SCAN+rVV10 released this share of a whole cycle's measured heat, which includes the film's condensation: 72% for Al₂O₃. These checks, and any counts of repeated searches, are from calculations in our DFT code, another code. On our DFT code's structures for 81 cases, VASP's barriers and energies differed from that code's by a mean 0.016 eV in r²SCAN+rVV10 (1.4% of their mean size), by 0.009 eV or less in HSE06-D3(BJ) and RPBE (under 1%), and by 0.031 eV in rev-vdW-DF2 (3%). In the 38 quickest of 64 cases that were repeated whole, r²SCAN+rVV10's values differed by a median 0.013 eV (1%). But three of those searches ended with another path or site, and had values up to fourfold, or 1.5 eV, apart. RPBE has no dispersion term, so can put a state that dispersion binds, as it does a large adsorbed molecule, far too high. The methods' agreement is therefore also counted without it. A value “on a cluster” is a hybrid's on the slab, corrected to the named method on a cluster that is cut from it, and so isn't independent of that hybrid's."], "members": [{"member": "none", "note": "Its own record lists a doubt.", "r²SCAN+rVV10": 1.1, "HSE06-D3(BJ)": 1.22, "rev-vdW-DF2": 1.02, "RPBE": 1.58, "ωB97M-V on a cluster": 1.26}, {"member": "one H₂O from the gas, which passes the proton on", "note": "Its own record lists a doubt. One of its bonds parts where no saddle was located, so its value may be too low.", "r²SCAN+rVV10": 1.16, "HSE06-D3(BJ)": 1.29, "rev-vdW-DF2": 1.13, "RPBE": 1.47, "ωB97M-V on a cluster": 1.32}, {"member": "one MeNH₂ from the gas, which passes the proton on", "r²SCAN+rVV10": 1.54, "HSE06-D3(BJ)": 1.48, "rev-vdW-DF2": 1.48, "RPBE": 0.62, "ωB97M-V on a cluster": 1.42}, {"member": "one NH₃ from the gas, which passes the proton on", "note": "Its own record lists a doubt.", "r²SCAN+rVV10": 1.18, "HSE06-D3(BJ)": 1.09, "rev-vdW-DF2": 1.14, "RPBE": 0.87, "ωB97M-V on a cluster": 1.07}], "agreement": {"margin": 0.03, "all methods but RPBE and ωB97M-V on a cluster": {"on_each_member's_sign": {"agree": 4, "disagree": 0}, "on_each_pair's_order": {"agree": 4, "disagree": 1, "too_close_to_tell": 1}}, "all methods": {"on_each_member's_sign": {"agree": 4, "disagree": 0}, "on_each_pair's_order": {"agree": 0, "disagree": 5, "too_close_to_tell": 1}}, "HSE06-D3(BJ) against r²SCAN+rVV10": {"on_each_member's_sign": {"agree": 4, "disagree": 0}, "on_each_pair's_order": {"agree": 4, "disagree": 1, "too_close_to_tell": 1}, "mean_difference": 0.025, "mean_absolute_difference_as_percent_of_the_mean_size": 8.0, "mean_absolute_difference_in_changes_between_members_as_percent_of_their_mean_size": 62.7}, "rev-vdW-DF2 against r²SCAN+rVV10": {"on_each_member's_sign": {"agree": 4, "disagree": 0}, "on_each_pair's_order": {"agree": 5, "disagree": 0, "too_close_to_tell": 1}, "mean_difference": -0.0525, "mean_absolute_difference_as_percent_of_the_mean_size": 4.2, "mean_absolute_difference_in_changes_between_members_as_percent_of_their_mean_size": 12.7}, "RPBE against r²SCAN+rVV10": {"on_each_member's_sign": {"agree": 4, "disagree": 0}, "on_each_pair's_order": {"agree": 0, "disagree": 5, "too_close_to_tell": 1}, "mean_difference": -0.11, "mean_absolute_difference_as_percent_of_the_mean_size": 40.6, "mean_absolute_difference_in_changes_between_members_as_percent_of_their_mean_size": 359.7}, "ωB97M-V on a cluster against r²SCAN+rVV10": {"on_each_member's_sign": {"agree": 4, "disagree": 0}, "on_each_pair's_order": {"agree": 4, "disagree": 1, "too_close_to_tell": 1}, "mean_difference": 0.0225, "mean_absolute_difference_as_percent_of_the_mean_size": 11.0, "mean_absolute_difference_in_changes_between_members_as_percent_of_their_mean_size": 82.8}}}, {"quantity": "the saddle's energy from the gas, in eV", "methods_and_checks": ["Plane-wave PAW DFT on slabs in VASP 6.6.1, with no zero-point terms. A learned potential proposed the structures, r²SCAN+rVV10 converged them, and any other method is a single point on those. This sort of step missed our check against measurements. Against 4 measured apparent activation energies, of silanes with silica's OH and of water with Al–CH₃, with zero-point terms added, r²SCAN+rVV10 was off by 0.27 eV on average (31% of their mean size), and too low in 2. On the same structures the error was 0.26 eV (30%) in HSE06-D3(BJ), 0.28 eV (33%) in rev-vdW-DF2, 0.48 eV (56%) in RPBE. Of 5 differences over 0.3 eV between those cases, r²SCAN+rVV10 had the right sign in 3, and was off by 0.45 eV (55%) on average. One reference was measured in supercritical CO₂, and one is our slope through two measured rates. No barrier of a metal precursor, or on a nitride, was checked. As a rough test of energies, one molecule's ligand exchanges in r²SCAN+rVV10 released this share of a whole cycle's measured heat, which includes the film's condensation: 72% for Al₂O₃. These checks, and any counts of repeated searches, are from calculations in our DFT code, another code. On our DFT code's structures for 81 cases, VASP's barriers and energies differed from that code's by a mean 0.016 eV in r²SCAN+rVV10 (1.4% of their mean size), by 0.009 eV or less in HSE06-D3(BJ) and RPBE (under 1%), and by 0.031 eV in rev-vdW-DF2 (3%). In the 38 quickest of 64 cases that were repeated whole, r²SCAN+rVV10's values differed by a median 0.013 eV (1%). But three of those searches ended with another path or site, and had values up to fourfold, or 1.5 eV, apart. RPBE has no dispersion term, so can put a state that dispersion binds, as it does a large adsorbed molecule, far too high. The methods' agreement is therefore also counted without it. A value “on a cluster” is a hybrid's on the slab, corrected to the named method on a cluster that is cut from it, and so isn't independent of that hybrid's."], "members": [{"member": "none", "note": "Its own record lists a doubt.", "r²SCAN+rVV10": -0.03, "HSE06-D3(BJ)": 0.08, "rev-vdW-DF2": 0.0, "RPBE": 1.6, "ωB97M-V on a cluster": 0.12}, {"member": "one H₂O from the gas, which passes the proton on", "note": "Only a part of the step has a saddle."}, {"member": "one MeNH₂ from the gas, which passes the proton on", "r²SCAN+rVV10": -1.52, "HSE06-D3(BJ)": -1.38, "rev-vdW-DF2": -1.37, "RPBE": 0.49, "ωB97M-V on a cluster": -1.39}, {"member": "one NH₃ from the gas, which passes the proton on", "note": "Its own record lists a doubt.", "r²SCAN+rVV10": -1.16, "HSE06-D3(BJ)": -1.03, "rev-vdW-DF2": -1.03, "RPBE": 0.61, "ωB97M-V on a cluster": -1.02}], "agreement": {"margin": 0.03, "all methods but RPBE and ωB97M-V on a cluster": {"on_each_member's_sign": {"agree": 2, "disagree": 0, "too_close_to_tell": 1}, "on_each_pair's_order": {"agree": 3, "disagree": 0}}, "all methods": {"on_each_member's_sign": {"agree": 0, "disagree": 2, "too_close_to_tell": 1}, "on_each_pair's_order": {"agree": 3, "disagree": 0}}, "HSE06-D3(BJ) against r²SCAN+rVV10": {"on_each_member's_sign": {"agree": 2, "disagree": 0, "too_close_to_tell": 1}, "on_each_pair's_order": {"agree": 3, "disagree": 0}, "mean_difference": 0.127, "mean_absolute_difference_as_percent_of_the_mean_size": 14.0, "mean_absolute_difference_in_changes_between_members_as_percent_of_their_mean_size": 2.0}, "rev-vdW-DF2 against r²SCAN+rVV10": {"on_each_member's_sign": {"agree": 2, "disagree": 0, "too_close_to_tell": 1}, "on_each_pair's_order": {"agree": 3, "disagree": 0}, "mean_difference": 0.103, "mean_absolute_difference_as_percent_of_the_mean_size": 11.4, "mean_absolute_difference_in_changes_between_members_as_percent_of_their_mean_size": 8.1}, "RPBE against r²SCAN+rVV10": {"on_each_member's_sign": {"agree": 0, "disagree": 2, "too_close_to_tell": 1}, "on_each_pair's_order": {"agree": 3, "disagree": 0}, "mean_difference": 1.8, "mean_absolute_difference_as_percent_of_the_mean_size": 199.6, "mean_absolute_difference_in_changes_between_members_as_percent_of_their_mean_size": 25.5}, "ωB97M-V on a cluster against r²SCAN+rVV10": {"on_each_member's_sign": {"agree": 2, "disagree": 0, "too_close_to_tell": 1}, "on_each_pair's_order": {"agree": 3, "disagree": 0}, "mean_difference": 0.14, "mean_absolute_difference_as_percent_of_the_mean_size": 15.5, "mean_absolute_difference_in_changes_between_members_as_percent_of_their_mean_size": 1.3}}}, {"quantity": "the adsorption energy, in eV", "methods_and_checks": ["Plane-wave PAW DFT on slabs in VASP 6.6.1, with no zero-point terms. A learned potential proposed the structures, r²SCAN+rVV10 converged them, and any other method is a single point on those. This sort of step missed our check against measurements. Against 4 measured apparent activation energies, of silanes with silica's OH and of water with Al–CH₃, with zero-point terms added, r²SCAN+rVV10 was off by 0.27 eV on average (31% of their mean size), and too low in 2. On the same structures the error was 0.26 eV (30%) in HSE06-D3(BJ), 0.28 eV (33%) in rev-vdW-DF2, 0.48 eV (56%) in RPBE. Of 5 differences over 0.3 eV between those cases, r²SCAN+rVV10 had the right sign in 3, and was off by 0.45 eV (55%) on average. One reference was measured in supercritical CO₂, and one is our slope through two measured rates. No barrier of a metal precursor, or on a nitride, was checked. As a rough test of energies, one molecule's ligand exchanges in r²SCAN+rVV10 released this share of a whole cycle's measured heat, which includes the film's condensation: 72% for Al₂O₃. These checks, and any counts of repeated searches, are from calculations in our DFT code, another code. On our DFT code's structures for 81 cases, VASP's barriers and energies differed from that code's by a mean 0.016 eV in r²SCAN+rVV10 (1.4% of their mean size), by 0.009 eV or less in HSE06-D3(BJ) and RPBE (under 1%), and by 0.031 eV in rev-vdW-DF2 (3%). In the 38 quickest of 64 cases that were repeated whole, r²SCAN+rVV10's values differed by a median 0.013 eV (1%). But three of those searches ended with another path or site, and had values up to fourfold, or 1.5 eV, apart. RPBE has no dispersion term, so can put a state that dispersion binds, as it does a large adsorbed molecule, far too high. The methods' agreement is therefore also counted without it. A value “on a cluster” is a hybrid's on the slab, corrected to the named method on a cluster that is cut from it, and so isn't independent of that hybrid's."], "members": [{"member": "none", "note": "Its own record lists a doubt.", "r²SCAN+rVV10": -1.12, "HSE06-D3(BJ)": -1.14, "rev-vdW-DF2": -1.02, "RPBE": 0.02, "ωB97M-V on a cluster": -1.14}, {"member": "one H₂O from the gas, which passes the proton on", "note": "Its own record lists a doubt.", "r²SCAN+rVV10": -1.92, "HSE06-D3(BJ)": -1.89, "rev-vdW-DF2": -1.75, "RPBE": -0.33, "ωB97M-V on a cluster": -1.86}, {"member": "one MeNH₂ from the gas, which passes the proton on", "r²SCAN+rVV10": -1.9, "HSE06-D3(BJ)": -1.91, "rev-vdW-DF2": -1.76, "RPBE": -0.13, "ωB97M-V on a cluster": -1.86}, {"member": "one NH₃ from the gas, which passes the proton on", "note": "Its own record lists a doubt.", "r²SCAN+rVV10": -1.78, "HSE06-D3(BJ)": -1.78, "rev-vdW-DF2": -1.66, "RPBE": -0.26, "ωB97M-V on a cluster": -1.72}], "agreement": {"margin": 0.03, "all methods but RPBE and ωB97M-V on a cluster": {"on_each_member's_sign": {"agree": 4, "disagree": 0}, "on_each_pair's_order": {"agree": 5, "disagree": 0, "too_close_to_tell": 1}}, "all methods": {"on_each_member's_sign": {"agree": 3, "disagree": 0, "too_close_to_tell": 1}, "on_each_pair's_order": {"agree": 4, "disagree": 1, "too_close_to_tell": 1}}, "HSE06-D3(BJ) against r²SCAN+rVV10": {"on_each_member's_sign": {"agree": 4, "disagree": 0}, "on_each_pair's_order": {"agree": 5, "disagree": 0, "too_close_to_tell": 1}, "mean_difference": 0.0, "mean_absolute_difference_as_percent_of_the_mean_size": 0.9, "mean_absolute_difference_in_changes_between_members_as_percent_of_their_mean_size": 6.3}, "rev-vdW-DF2 against r²SCAN+rVV10": {"on_each_member's_sign": {"agree": 4, "disagree": 0}, "on_each_pair's_order": {"agree": 5, "disagree": 0, "too_close_to_tell": 1}, "mean_difference": 0.133, "mean_absolute_difference_as_percent_of_the_mean_size": 7.9, "mean_absolute_difference_in_changes_between_members_as_percent_of_their_mean_size": 9.1}, "RPBE against r²SCAN+rVV10": {"on_each_member's_sign": {"agree": 3, "disagree": 0, "too_close_to_tell": 1}, "on_each_pair's_order": {"agree": 4, "disagree": 1, "too_close_to_tell": 1}, "mean_difference": 1.5, "mean_absolute_difference_as_percent_of_the_mean_size": 89.6, "mean_absolute_difference_in_changes_between_members_as_percent_of_their_mean_size": 77.8}, "ωB97M-V on a cluster against r²SCAN+rVV10": {"on_each_member's_sign": {"agree": 4, "disagree": 0}, "on_each_pair's_order": {"agree": 5, "disagree": 0, "too_close_to_tell": 1}, "mean_difference": 0.035, "mean_absolute_difference_as_percent_of_the_mean_size": 2.7, "mean_absolute_difference_in_changes_between_members_as_percent_of_their_mean_size": 10.3}}}, {"quantity": "the reaction energy, in eV", "methods_and_checks": ["Plane-wave PAW DFT on slabs in VASP 6.6.1, with no zero-point terms. A learned potential proposed the structures, r²SCAN+rVV10 converged them, and any other method is a single point on those. This sort of step missed our check against measurements. Against 4 measured apparent activation energies, of silanes with silica's OH and of water with Al–CH₃, with zero-point terms added, r²SCAN+rVV10 was off by 0.27 eV on average (31% of their mean size), and too low in 2. On the same structures the error was 0.26 eV (30%) in HSE06-D3(BJ), 0.28 eV (33%) in rev-vdW-DF2, 0.48 eV (56%) in RPBE. Of 5 differences over 0.3 eV between those cases, r²SCAN+rVV10 had the right sign in 3, and was off by 0.45 eV (55%) on average. One reference was measured in supercritical CO₂, and one is our slope through two measured rates. No barrier of a metal precursor, or on a nitride, was checked. As a rough test of energies, one molecule's ligand exchanges in r²SCAN+rVV10 released this share of a whole cycle's measured heat, which includes the film's condensation: 72% for Al₂O₃. These checks, and any counts of repeated searches, are from calculations in our DFT code, another code. On our DFT code's structures for 81 cases, VASP's barriers and energies differed from that code's by a mean 0.016 eV in r²SCAN+rVV10 (1.4% of their mean size), by 0.009 eV or less in HSE06-D3(BJ) and RPBE (under 1%), and by 0.031 eV in rev-vdW-DF2 (3%). In the 38 quickest of 64 cases that were repeated whole, r²SCAN+rVV10's values differed by a median 0.013 eV (1%). But three of those searches ended with another path or site, and had values up to fourfold, or 1.5 eV, apart. RPBE has no dispersion term, so can put a state that dispersion binds, as it does a large adsorbed molecule, far too high. The methods' agreement is therefore also counted without it. A value “on a cluster” is a hybrid's on the slab, corrected to the named method on a cluster that is cut from it, and so isn't independent of that hybrid's."], "members": [{"member": "none", "note": "Its own record lists a doubt.", "r²SCAN+rVV10": -0.87, "HSE06-D3(BJ)": -0.97, "rev-vdW-DF2": -0.8, "RPBE": -0.2}, {"member": "one H₂O from the gas, which passes the proton on", "note": "Its own record lists a doubt.", "r²SCAN+rVV10": -0.87, "HSE06-D3(BJ)": -0.98, "rev-vdW-DF2": -0.8, "RPBE": -0.21}, {"member": "one MeNH₂ from the gas, which passes the proton on", "r²SCAN+rVV10": -0.86, "HSE06-D3(BJ)": -0.98, "rev-vdW-DF2": -0.8, "RPBE": -0.21}, {"member": "one NH₃ from the gas, which passes the proton on", "note": "Its own record lists a doubt.", "r²SCAN+rVV10": -0.87, "HSE06-D3(BJ)": -0.98, "rev-vdW-DF2": -0.8, "RPBE": -0.22}], "agreement": {"margin": 0.03, "all methods but RPBE": {"on_each_member's_sign": {"agree": 4, "disagree": 0}, "on_each_pair's_order": {"agree": 0, "disagree": 0, "too_close_to_tell": 6}}, "all methods": {"on_each_member's_sign": {"agree": 4, "disagree": 0}, "on_each_pair's_order": {"agree": 0, "disagree": 0, "too_close_to_tell": 6}}, "HSE06-D3(BJ) against r²SCAN+rVV10": {"on_each_member's_sign": {"agree": 4, "disagree": 0}, "on_each_pair's_order": {"agree": 0, "disagree": 0, "too_close_to_tell": 6}, "mean_difference": -0.11, "mean_absolute_difference_as_percent_of_the_mean_size": 12.7, "mean_absolute_difference_in_changes_between_members_as_percent_of_their_mean_size": null}, "rev-vdW-DF2 against r²SCAN+rVV10": {"on_each_member's_sign": {"agree": 4, "disagree": 0}, "on_each_pair's_order": {"agree": 0, "disagree": 0, "too_close_to_tell": 6}, "mean_difference": 0.0675, "mean_absolute_difference_as_percent_of_the_mean_size": 7.8, "mean_absolute_difference_in_changes_between_members_as_percent_of_their_mean_size": null}, "RPBE against r²SCAN+rVV10": {"on_each_member's_sign": {"agree": 4, "disagree": 0}, "on_each_pair's_order": {"agree": 0, "disagree": 0, "too_close_to_tell": 6}, "mean_difference": 0.657, "mean_absolute_difference_as_percent_of_the_mean_size": 75.8, "mean_absolute_difference_in_changes_between_members_as_percent_of_their_mean_size": null}}}]}